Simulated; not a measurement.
{"formula": "SrCaTeSe", "space_group": "R3m", "property": "point defect", "of": {"defect": "Se on Te's site"}, "method": {"name": "HSE06 supercell at one k-point, with the atoms held where r²SCAN+rVV10 left them after a search in PBEsol, and corrected for its size", "program": "VASP 6.6.1, with our DFT code for the band gap and the permittivities, and pydefect 0.10.1 for the correction"}, "notes": ["Charges from +2 to −2 were calculated, in a supercell of 48 atoms whose images lie 11.8 Å apart. There, at one mean-value k-point, away from Γ, VASP relaxed 16 defect structures with PBEsol, and then, with r²SCAN+rVV10, the best at each charge that the defect held. A relaxation stops, often at its first step in the second functional, once it is predicted to gain under 4 meV more in the first or 8 meV in the second, and that gain is counted. One that runs out of steps may have up to 50 meV left. The size correction (after Kumagai and Oba) uses a static permittivity of 10.8 to 10.9 by axis.", "An electron that might trap itself beside it wasn't sought. Only the nearest neighbours are listed, so longer bonds may be left out.", "The remaining notes are on the crystal's structure and ground state.", "The gap in r²SCAN+rVV10 is typically 20 to 30% too narrow, by our tests.", "With spin–orbit coupling a gap in r²SCAN+rVV10 is usually too narrow, so it needn't be nearer the real one than the gap without."], "caution": "Some of these results are doubtful; see the notes after them.", "values": {"host_band_gap_eV": 2.41, "stable_charges": [0], "transition_levels": []}, "structure": {"cell": {"a": 4.442, "c": 21.86}, "sites": [["Sr", "3a", 0, 0, 0], ["Ca", "3a", 0, 0, 0.4895], ["Te", "3a", 0, 0, 0.2401], ["Se", "3a", 0, 0, 0.7486]], "relaxed_in": "r²SCAN+rVV10", "starting_structure": "a calculated one from the Alexandria database"}, "ground_state": {"method": "r²SCAN+rVV10", "program": "our DFT code", "energy_above_hull_meV_per_atom": 42, "magnetic_order": "none"}, "notes_on_the_results": {"notes": ["VASP then ran HSE06 on one of the defect's structures and on the perfect cell, with the atoms held. Those are the states that were stable in r²SCAN or might become so, and the hybrid hasn't tested any other charge. The valence-band top is the perfect cell's highest level, moved by r²SCAN's step from its k-point to the true top, and the gap of 2.4 eV is HSE06's by our DFT code. These values leave out spin–orbit coupling, which narrows the ground state's gap by 0.24 eV.", "The defect is neutral at every Fermi level, with no level found in the gap. No positive state was found to be stable in the gap. No negative state was found to be stable in the gap.", "Counting from the valence-band top, the study from r²SCAN+rVV10's energies, in the same gap, has no level in the gap.", "At a charge of 0, it has 3 Ca at 3.04 Å and 3 Sr at 3.18 Å, where Te had 3 Ca at 3.15 Å and 3 Sr at 3.28 Å.", "HSE06 often makes so wide a gap too narrow, by a few tenths of an eV or, in the widest, by over 2 eV, so levels may lie further from one edge or both than is given, and one just inside the true gap may be missed."], "on_the_method": {"known_error": "This sort of defect wasn't checked systematically, but donors' levels deeper than 0.1 eV were 0.3 eV from measured ones on average, and anion vacancies' 0.5 eV."}}, "run_times": {"this_property": ["Our DFT code, r²SCAN single point, 2 runs (4 atoms): 6 s (108 k-points) and 10 s (338 k-points) on 4 vCPUs (AMD EPYC).", "Our DFT code, r²SCAN single point with band energies, 2 runs (4 atoms, 108 k-points): 8 s (bands at 8 k-points) and 13 s (bands at 69 k-points) on 4 vCPUs (AMD EPYC).", "Our DFT code, HSE06 single point (4 atoms, 108 k-points): 14 s on 16 vCPUs (AMD EPYC).", "Our DFT code, r²SCAN single point with band energies (4 atoms, 196 k-points, bands at 4 k-points): 7 s on 4 vCPUs (AMD EPYC).", "Our DFT code, r²SCAN DFPT Γ-point phonons, permittivity and Born charges with their ground state (4 atoms, 108 k-points, further k-points of its own for the field's response): 47 s on 4 vCPUs (AMD EPYC).", "pydefect, finite-size charge corrections, 19 runs: 1 to 3 s each on 4 vCPUs (AMD EPYC), summing to 41 s.", "Its runs, timed or not, include those on the perfect crystal, and the semilocal search for the defect's structures."]}}